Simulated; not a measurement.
{"formula": "K2OsO2Br4", "space_group": "I4/mmm", "property": "refractive index and optical absorption", "method": {"name": "r²SCAN+rVV10 by independent particles, moved to HSE06's gap, without excitons, local fields, phonons or spin–orbit coupling", "program": "dft", "known_error": "In our tests on 54 crystals with direct gaps over 1.2 eV, it missed the refractive index measured below the gap by 3% on average, while Abbe numbers were about a quarter too high, and absorption near the edge was often only half the measured."}, "notes": ["If p, d or f levels of Os form a band edge, spin–orbit coupling mixes them, which can brighten a weak or forbidden transition, though not one that parity forbids, and can shrink the spread between polarisations.", "If this gap lies between the filled and the empty d levels of Os, excitations within that shell can absorb light far below it.", "The onsets share the error of HSE06's gap. In our tests on 13 compounds of Ru, Rh or Os without moments, to which it gave under 2.3 eV, HSE06's gap was always wider than the measured one, by 0.35 eV on average.", "Coordinates of k are in the reciprocal axes of the conventional cell.", "The remaining notes are on the crystal's structure and ground state.", "The gap in r²SCAN+rVV10 is typically 20 to 30% too narrow, by our tests."], "values": {"refractive_index_at_long_wavelengths": 2.01, "electronic_permittivity": 4.04, "refractive_index_at_589_nm": 2.1, "refractive_index_at_589_nm_by_polarisation": {"across c": 2.06, "along c": 2.19}, "birefringence_at_long_wavelengths": 0.106, "birefringence_at_589_nm": 0.129, "abbe_number": 14, "onset_of_direct_absorption_at_1_per_μm_eV": 3.91, "onset_above_band_gap_eV": 0.97, "onset_of_direct_absorption_at_10_per_μm_eV": 4.03, "direct_absorption_at_589_nm_per_μm": 0, "efficiency_of_an_ideal_solar_cell_0.5_μm_thick_by_direct_absorption_percent": 1.1}, "structure": {"cell": {"a": 7.365, "c": 8.572}, "sites": [["K", "4d", 0, 0.5, 0.25], ["Os", "2a", 0, 0, 0], ["O", "4e", 0, 0, 0.2022], ["Br", "8h", 0.2455, 0.2455, 0]], "relaxed_in": "r²SCAN+rVV10", "starting_structure": "a calculated one, made by putting other elements into a structure from the Materials Project or the Crystallography Open Database and relaxing it with the learned potential PET-OMat"}, "ground_state": {"method": "r²SCAN+rVV10", "program": "dft", "energy_above_hull_meV_per_atom": 35, "magnetic_order": "none"}, "notes_on_the_results": {"notes": ["Every transition is moved up by 0.99 eV, which makes the least direct gap 2.94 eV, as in HSE06. That is also its band gap.", "The transition across r²SCAN+rVV10's least direct gap, at the zone-boundary point k = (0.5, 0.5, 0), is forbidden or nearly so: its Kane energy 2|p|²/m is under 0.01 eV. The first transition at that point whose mean Kane energy is 1 eV or more lies 1.20 eV higher.", "Direct absorption that is under 1 per μm, but can still matter in a thick piece, begins at the least direct gap of 2.94 eV.", "Some polarisation reaches 1 per μm at 3.74 eV, and at 3.94 eV all of them do, a spread of 0.20 eV. By axis, it is first reached at 3.74 eV across c and 3.94 eV along c.", "Up to 10 eV, the mean ε₂, smoothed by 0.1 eV, has peaks of 8.3 at 4.4 eV and 6.1 at 6.5 eV.", "Sunlight (AM1.5G) offers 2.2 mA/cm² above the band gap of 2.94 eV, of which a film 500 nm thick on a mirror, with no reflection at its front, absorbs 0.5. With only the radiative loss of a perfect absorber with that gap, a film's efficiency would be 1.1%."]}, "run_times": {"this_property": ["HSE06 single point with band energies (9 atoms, 45 k-points, bands at 4 k-points): 10 s on 16 vCPUs (Intel Xeon).", "r²SCAN+rVV10 single point with independent-particle optics (9 atoms, 72 k-points, 36-point k-mesh for the optics, 85 bands, k·p interpolation between the k-points): 21 s on 4 vCPUs (AMD EPYC).", "r²SCAN+rVV10 single point with independent-particle optics (9 atoms, 72 k-points, 1 k-point for the optics, 22 empty bands): 20 s on 4 vCPUs (Intel Xeon).", "Together these used 5.4 vCPU-minutes."]}}